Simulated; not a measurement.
{"formula": "Tl3VSe4", "space_group": "I-43m", "property": "self-trapping of a carrier as a small polaron", "of": {"carrier": "electron"}, "method": {"name": "r²SCAN+rVV10 supercell at one k-point, searched from several distortions in PBEsol, with the carrier's self-interaction avoided by taking its energy from an orbital of the distorted, neutral cell and its forces from a run with a twentieth of it", "program": "VASP 6.6.1, with our DFT code for the permittivities", "known_error": "In 34 cases in oxides and halides, of which only three were free holes, it agreed with measurement on whether a carrier traps itself."}, "notes": ["A starting distortion around a single atom was calculated for V, and for no other element.", "The values leave out spin–orbit coupling.", "The remaining notes are on the crystal's structure and ground state.", "The gap in r²SCAN+rVV10 is typically 20 to 30% too narrow, by our tests."], "values": {"trapping_energy_eV": 0.0}, "structure": {"cell": {"a": 7.729}, "sites": [["Tl", "6b", 0, 0.5, 0.5], ["V", "2a", 0, 0, 0], ["Se", "8c", 0.1703, 0.1703, 0.1703]], "relaxed_in": "r²SCAN+rVV10", "starting_structure": "a calculated one from the Materials Project"}, "ground_state": {"method": "r²SCAN+rVV10", "program": "our DFT code", "energy_above_hull_meV_per_atom": 0, "magnetic_order": "none"}, "notes_on_the_results": {"notes": ["The supercell has 48 atoms, and its images lie 10.9 Å apart. In that cell, at one mean-value k-point, away from Γ, VASP relaxed one starting distortion with PBEsol, in which it never bound the electron, and then that one with r²SCAN+rVV10. In r²SCAN+rVV10, at that k-point, the undistorted cell's lowest empty orbital is 89% on V and 9% on Se, counting only what lies within spheres about the atoms, which would miss much of it if it is s-like.", "No self-trapped electron was found. From the likeliest starting structure it spread too far to count as localised in both functionals, even when the forces that it exerts on the atoms were artificially increased. So the trapping energy is given as 0. A large polaron, wider than the cell, isn't ruled out."]}, "run_times": {"this_property": ["Our DFT code, r²SCAN single point, 2 runs (8 atoms): 6 s (4×4×4 k-mesh) and 10 s (6×6×6 k-mesh) on 4 vCPUs (AMD EPYC).", "Our DFT code, r²SCAN single point with band energies, 2 runs (8 atoms, 4×4×4 k-mesh): 10 s (bands at 19 k-points) and 11 s (bands at 7 k-points) on 4 vCPUs (AMD EPYC).", "Our DFT code, r²SCAN DFPT Γ-point phonons, permittivity and Born charges with their ground state (8 atoms, 4×4×4 k-mesh, further k-points of its own for the field's response): 1.7 min on 4 vCPUs (Intel Xeon).", "pydefect, finite-size charge corrections, 2 runs: 2 s each on 4 vCPUs (AMD EPYC)."]}}